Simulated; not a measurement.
{"title": "A matched pair for the selective deposition of HfO₂: HfCl₄, with AcOH as the inhibitor, on Cu(111) and on AlN", "precursor": "HfCl₄ [hafnium tetrachloride]", "inhibitor": "AcOH [acetic acid]", "co-reactant": "H₂O [water]", "series": ["Selective deposition: HfCl₄ [hafnium tetrachloride], after each inhibitor, on two surfaces. The first is bare Cu(111), and the second is AlN(0001), with NH₂ on three in four of the top Al atoms and NH₃ on the rest", "Selective deposition: HfCl₄ [hafnium tetrachloride], after AcOH [acetic acid], on two surfaces. The first is bare Cu(111), and the second is each member in turn"], "method": "Plane-wave PAW DFT, on periodic slabs. Learned potentials quenched any glass and proposed the poses and paths, and r²SCAN+rVV10 refined the lowest, so it gives the structures, bond lengths and charges. The other functionals' energies are single points on those structures, with hybrids only where the slab has a gap. A lower pose or path may exist, and only a few sorts of first reaction were searched. On a layer those were up to three sorts at what is left of the surface, and one attack on the inhibitor.", "known_errors": "Such calculations failed our test of whether they predict a measured selectivity. A kinetic rule, which we fixed beforehand, turned their energies into a call of growth on one surface, on the other, or with no selectivity. It was right for 22 of 50 published cases (44%), where always saying “no selectivity” is right for 25. Of the 25 selective cases it got 6 and had 3 backwards, and it called 9 of the other 25 selective. Where all the functionals agreed it was right for 19 of 38. On 24 further cases it got 11, as does that same guess. This tests the slabs, the energies and that rule together, and says nothing of any one energy's accuracy. The simpler comparisons of rates that are given here weren't tested themselves, and neither they nor the methods' agreement should be read as a forecast of whether or where a film grows. Each surface is one small, ideal patch, which is taken to stay as it is. A rate is that of the most reactive site that was found, however scarce, so a face with few such sites can seem as reactive as one with many. Steps, grain boundaries, dirt, later reactions, the precursor's decomposition in the gas and the growth of nuclei are left out, so a ratio of first steps' rates isn't a film's selectivity. This method's transition states missed our check against measurements: r²SCAN+rVV10 put 18 of 19, mostly of small molecules on silicon and metals, lower against the gas than experiments do, and was off by 0.38 eV on average (76% of their mean size, or 3.7 decades in a rate at 250 °C), and rev-vdW-DF2 by 0.30 eV (59%). A second check judged r²SCAN+rVV10's mean errors by pass marks that we fixed beforehand. Its measurements are mostly of small molecules, and its desorptions mostly of weakly bound ones, near 200 K. The 55 free-energy barriers to desorption from metals were 22% off, mostly too high, which passes, but is no better than guessing one value for all (rev-vdW-DF2 was 30% off, mostly too low, and misses). Without Au and Ag r²SCAN+rVV10's error is 32%, which would miss. The 31 on bare oxides and graphite were 18% off, which passes (rev-vdW-DF2 was 29% off, and misses). The 20 prefactors of desorption were 1.5 decades off, mostly too high, which only just passes, but is no better than guessing one value for all. The 16 free-energy barriers to a first reaction on metals were 26% off, mostly too low, which misses (rev-vdW-DF2 was 26% off, mostly too low, and misses). The 14 free-energy barriers to a layer's decomposition on metals were 51% off, mostly too high, which misses, and is no better than guessing one value for all (rev-vdW-DF2 was 50% off, and misses). The worst was four times too high, in a perfect layer that left its fragments no free site, and 3 more layers gave no value. The 10 chances that a precursor reacts at a collision were 4.2 decades off, too high in 8, which misses, and is no better than guessing one value for all (rev-vdW-DF2 was 4.0 decades off, too high in 8, and misses). About half of those references are our estimates from the dose that saturates a face, whereas the calculation is for its best site. The 12 chances that H₂ or CH₄ reacts at a collision with a metal were 1.6 decades off, too high in 12, which passes (rev-vdW-DF2 was 1.0 decades off, too high in 10, and passes). The 43 full layers' densities were 27% off, which misses. On metals the outcome was right for 42 of 43 molecules that react on heating, and 18 of 27 that leave whole, which misses. Another 5 of its slowest cases hadn't ended. No rate was checked for a precursor of Mo, Ru or Hf, on a native oxide, or for any precursor on a layer.", "definitions": "Energies are electronic ones, in eV, with no zero-point term. A binding energy, a top and a reaction energy count from the surface and the molecule apart, and are negative where they lie lower. A reaction's top is its highest saddle, or what stands in for one, and its products may lie higher still. Its barrier is that top above the whole molecule's bound state, as it's given. No barrier was searched between that state and the gas or a path's start, so the desorption barrier is taken as the binding's size. A reaction's values are those of the site where its path was followed, and its product may lie lower at another. A table of the fastest reaction's rates takes each method's own fastest at each temperature. But on a layer each reaction's way in from the gas was followed too, and gives the top where it's the harder step. A layer's loss counts from the intact layer, with any co-reactant apart. It's that of one of the better-held molecules, so a weaker one may go sooner, and the last ones later. A method that has no value for it is given r²SCAN+rVV10's in the fates. Those and the uptakes are a freshly dosed layer's, before any co-reactant. A star marks what is bound to the surface, and ·H a molecule or ligand that has taken up a hydrogen.", "rates": {"about": "Rates are by transition-state theory, from each named method's energies on r²SCAN+rVV10's structures, with a value for each temperature. The spread is the range of the methods' logarithms. rev-vdW-DF2 and optB88-vdW are close kin, so their agreement shows little. Gases are ideal, with their translation, rigid rotation, symmetry number and spin. Calculated vibrations are r²SCAN+rVV10's harmonic ones, of the whole molecule and of the surface's light atoms that it engages. A small imaginary one counts as real, and any under 50 cm⁻¹ is raised to that. Vibrations from the clean face are r²SCAN+rVV10's harmonic ones for the same sort of state without the inhibitor, so they leave out any entropy that crowding takes. Estimated vibrations come from a rule of ours, which turns a gas's rigid motions into soft vibrations and is fitted to calculated ones, so their prefactors are only typical ones. On 919 calculated states, most of them outside that fit, it misses the free energy's thermal part by 12% on average (about 13-fold in a rate at 280 °C), and by far more with bulky ligands, so it's shifted to match a like calculated state where there is one. Every site is taken to cover 0.2 nm², to match the calculated one, to ignore its neighbours and to trap each molecule that strikes it while it's empty. Desorption follows from that by detailed balance. “At once” marks a constant over kT/h, about 10¹³ s⁻¹, where this theory fails and no spread is given. A reaction's rate is how fast an unreacted site is converted for good, if that were its only reaction. A product can fall back until its by-product leaves, or until a further step uses it up, which is assumed to take a second. Only the time that a site spends unreacted is counted, so a rate can exceed that step's. A layer's group that leaves as a molecule counts as lost only once it's in the gas. An H atom that splits off an arriving molecule on a metal is assumed not to return. The rate includes the wait for a molecule, so it can't exceed the collisions, and methods that all reach that limit may still differ on the barrier. Tunnelling, other conformers and a weakly bound molecule's free gliding are left out, so the spread isn't the whole error. These are single steps on an ideal face, and not rates of growth.", "celsius": [150, 250, 350], "pressures_Pa": {"precursor": 10, "inhibitor": 100, "co-reactant": 100}}, "surfaces": {"Cu(111)": {"is": "bare Cu(111)", "work_function_eV": {"r²SCAN+rVV10": 4.93}}, "AlN": {"is": "AlN(0001), with NH₂ on three in four of the top Al atoms and NH₃ on the rest", "note": "The slab is undoped, so the field of the crystal's spontaneous polarisation isn't screened by carriers. Its lowest empty level lies at its back, which narrows its gap and can take an adsorbate's electron.", "slab's_band_edges_from_the_vacuum_eV": {"r²SCAN+rVV10": {"highest_filled": -5.23, "lowest_empty": -2.35}, "HSE06-D3(BJ)": {"highest_filled": -5.87, "lowest_empty": -2.41}}}}, "precursor_on_the_clean_surfaces": {"Cu(111)": {"cell": "0.88 nm², 64 atoms before the gas, 4×4 k-points and 510 eV", "whole_molecule": {"held_by": "4 bonds between its Hf and the face's Cu and 3 bonds between its Cl and the face's Cu", "shortest_distances_Å": {"its Hf to the face's Cu": 2.51, "its Cl to the face's Cu": 2.43}, "its_most_stretched_bond": "Hf–Cl, by 8%", "bader_charge_of_the_bound_molecule_e": -0.3, "binding_energy_eV": {"r²SCAN+rVV10": -1.24, "rev-vdW-DF2": -0.72, "optB88-vdW": -0.78, "spread": "0.52 eV (42%)"}, "vibrations": "calculated", "desorption": {"log10_prefactor_per_second_at_250_C": 16.5, "log10_rate_constant_per_second": {"r²SCAN+rVV10": [3.0, 5.6, 7.4], "rev-vdW-DF2": [9.2, 10.6, 11.6], "optB88-vdW": [8.5, 10.1, 11.1], "spread": [5.0, 4.2]}}}, "fastest_reaction_by_r²SCAN+rVV10_at_250_C": {"equation": "HfCl₄ → HfCl₃* + Cl*", "doubts": ["Some of these results are doubtful; see the notes after them."], "sort": "scission of its Hf–Cl bond", "lengths_at_its_top_Å": {"Hf–Cl, parting": 2.95}, "bader_charge_of_the_gas's_atoms_at_its_end_e": -0.21, "reaction_energy_eV": {"r²SCAN+rVV10": -1.19, "rev-vdW-DF2": -0.71, "optB88-vdW": -0.77, "spread": "0.48 eV (40%)"}, "vibrations": "calculated", "log10_prefactor_per_second_at_250_C": 12.8, "notes_on_the_results": {"doubts": ["By r²SCAN+rVV10 at 250 °C its product mostly falls back, so its rate rests on the assumed further step, and would be higher if that is quicker, as when its parts move apart on the metal or one of them desorbs."]}}}, "AlN": {"cell": "1.00 nm², 144 atoms before the gas, 1×1 k-points and 510 eV", "whole_molecule": {"held_by": "3 bonds between its Hf and the face's N and 9 hydrogen bonds between its Cl and the face's H", "shortest_distances_Å": {"its Hf to the face's N": 2.24, "its Cl to the face's H": 2.11}, "its_most_stretched_bond": "Hf–Cl, by 10%", "bader_charge_of_the_bound_molecule_e": -0.23, "binding_energy_eV": {"r²SCAN+rVV10": -1.7, "rev-vdW-DF2": -1.34, "optB88-vdW": -1.54, "HSE06-D3(BJ)": -1.99, "ωB97M-V": -1.92, "spread": "0.65 eV (38%)"}, "vibrations": "calculated"}, "fastest_reaction_by_r²SCAN+rVV10_at_250_C": {"equation": "N–H* + HfCl₄ → N–HfCl₃* + HCl", "sort": "exchange of its Cl with the face's N–H", "lengths_at_its_top_Å": {"N–H, parting": 1.54, "Hf–Cl, parting": 3.63, "Hf–N, forming": 2.3}, "reaction_energy_with_the_by_product_in_the_gas_eV": {"r²SCAN+rVV10": -0.8, "rev-vdW-DF2": -0.55, "optB88-vdW": -0.7, "HSE06-D3(BJ)": -1.09, "ωB97M-V": -1.03, "spread": "0.54 eV (68%)"}, "desorption_barrier_of_the_by_product_eV": {"r²SCAN+rVV10": 0.44, "rev-vdW-DF2": 0.42, "optB88-vdW": 0.47, "HSE06-D3(BJ)": 0.46, "ωB97M-V": 0.4, "spread": "0.07 eV (16%)"}, "vibrations": "calculated", "log10_prefactor_per_second_at_250_C": 13.4}}}, "inhibitor_on_the_clean_surfaces": {"Cu(111)": {"cell": "0.88 nm², 64 atoms before the gas, 4×4 k-points and 540 eV", "whole_molecule": {"held_by": "1 bond between its O and the face's Cu", "shortest_distances_Å": {"its O to the face's Cu": 2.08}, "bader_charge_of_the_bound_molecule_e": -0.03, "binding_energy_eV": {"r²SCAN+rVV10": -0.67, "rev-vdW-DF2": -0.47, "optB88-vdW": -0.52, "spread": "0.20 eV (30%)"}, "vibrations": "calculated", "desorption": {"log10_prefactor_per_second_at_250_C": 16.1, "log10_rate_constant_per_second": {"r²SCAN+rVV10": [9.0, 10.4, 11.3], "rev-vdW-DF2": [11.4, 12.3, 12.9], "optB88-vdW": [10.8, 11.8, 12.5], "spread": [2.4, 1.9, 1.6]}}}, "fastest_reaction_by_r²SCAN+rVV10_at_250_C": {"equation": "AcOH → OAc* + H*, by O–H scission", "doubts": ["Some of these results are doubtful; see the notes after them."], "sort": "scission of its O–H bond", "lengths_at_its_top_Å": {"O–H, parting": 1.51}, "bader_charge_of_the_gas's_atoms_at_its_end_e": -0.95, "reaction_energy_eV": {"r²SCAN+rVV10": -1.16, "rev-vdW-DF2": -0.72, "optB88-vdW": -0.79, "spread": "0.44 eV (38%)"}, "vibrations": "calculated", "log10_prefactor_per_second_at_250_C": 13.1, "notes_on_the_results": {"doubts": ["By r²SCAN+rVV10 at 250 °C its H could return within a second, so its rate holds only if that H is carried off."]}}, "other_reactions": [{"equation": "AcOH → C₂H₃O₂* + H*, by C–H scission", "r²SCAN+rVV10": {"reaction_energy_eV": -0.23}}]}, "AlN": {"cell": "1.00 nm², 144 atoms before the gas, 1×1 k-points and 540 eV", "whole_molecule": {"held_by": "1 hydrogen bond between its H and the face's N and 2 hydrogen bonds between its O and the face's H", "shortest_distances_Å": {"its H to the face's N": 1.6, "its O to the face's H": 2.27}, "its_most_stretched_bond": "O–H, by 8%", "bader_charge_of_the_bound_molecule_e": -0.1, "binding_energy_eV": {"r²SCAN+rVV10": -0.63, "rev-vdW-DF2": -0.54, "optB88-vdW": -0.61, "HSE06-D3(BJ)": -0.58, "ωB97M-V": -0.57, "spread": "0.09 eV (14%)"}, "vibrations": "calculated", "desorption": {"log10_prefactor_per_second_at_250_C": 16.6, "log10_rate_constant_per_second": {"r²SCAN+rVV10": [9.9, 11.2, 12.0], "rev-vdW-DF2": [11.0, 12.1, 12.8], "optB88-vdW": [10.1, 11.3, 12.2], "HSE06-D3(BJ)": [10.5, 11.7, 12.4], "ωB97M-V": [10.6, 11.8, 12.5], "spread": [1.1, 0.9, 0.8]}}}, "fastest_reaction_by_r²SCAN+rVV10_at_250_C": {"equation": "AcOH → C₂H₃O₂* + H*", "doubts": ["Some of these results are doubtful; see the notes after them."], "sort": "a reaction in which its O–H bond parts", "lengths_at_its_top_Å": {"O–H, parting": 1.11, "H–N, forming": 1.44}, "bader_charge_of_the_gas's_atoms_at_its_end_e": -0.33, "reaction_energy_eV": {"r²SCAN+rVV10": -0.86, "rev-vdW-DF2": -0.76, "optB88-vdW": -0.84, "HSE06-D3(BJ)": -0.82, "ωB97M-V": -0.75, "spread": "0.11 eV (13%)"}, "vibrations": "calculated", "log10_prefactor_per_second_at_250_C": 12.2, "notes_on_the_results": {"doubts": ["By r²SCAN+rVV10 at 250 °C its product mostly falls back, so its rate rests on the assumed further step, and would be higher if that is quicker."]}}, "other_reactions": [{"equation": "NH₂* + AcOH → OAc* + NH₃", "doubts": ["Some of these results are doubtful; see the notes after them."], "r²SCAN+rVV10": {"reaction_energy_with_the_by_product_in_the_gas_eV": -0.65}, "notes_on_the_results": {"doubts": ["Another proposed path, which might be lower, came to nothing in DFT."]}}]}}, "inhibitor_layers": {"Cu(111)": {"form": "a layer of C₂H₃O₂ from AcOH, held by O–Cu bonds (AcOH → C₂H₃O₂* + ½ H₂)", "molecules_in_the_cell": 10, "molecules_per_nm2": 6.7, "height_Å": 4.5, "bonds_to_the_face": {"O–Cu": {"for_each_molecule": 2.2, "mean_Å": 2.01}}, "share_of_the_face_hidden_from_above": 0.97, "widest_opening_from_above_Å": 0.6, "widest_opening_with_one_missing_Å": 2.1, "energy_of_adding_the_first_eV": {"r²SCAN+rVV10": -0.81, "rev-vdW-DF2": -0.52, "optB88-vdW": -0.62, "spread": "0.29 eV (36%)"}, "loss_by_heat": {"equation": "C₂H₃O₂* → C₂H₃O* + O*", "doubts": ["An acid's layer on a metal may also decompose by C–H scission, which wasn't searched, and so may go far sooner than this.", "Some of these results are doubtful; see the notes after them."], "reaction_energy_eV": {"r²SCAN+rVV10": 2.23, "rev-vdW-DF2": 2.28, "optB88-vdW": 2.32, "spread": "0.09 eV (4%)"}, "vibrations": "calculated and estimated", "log10_rate_of_crossing_its_top_per_molecule_per_second": {"r²SCAN+rVV10": [-14.0, -8.8, -5.3], "rev-vdW-DF2": [-14.0, -8.8, -5.3], "optB88-vdW": [-14.5, -9.2, -5.6], "spread": [0.5, 0.4, 0.3]}, "notes_on_the_results": {"doubts": ["By r²SCAN+rVV10 at 250 °C its product mostly falls back, so its rate of crossing is an upper limit on its decomposing by this path.", "In C₂H₃O₂* → C₂H₃O* + O* nothing was followed to the gas. Its products lie where the path ended, which may be far above their lowest places. So the molecule may decompose nearly as fast as it crosses that top.", "At the top of C₂H₃O₂* → CH₃* + CO₂ one of the face's Cu atoms is pulled 3.0 Å out of it. The top's energy includes that, so it isn't the reaction's on a flat face."]}}, "loss_by_H₂O": {"equation": "C₂H₃O₂* + H₂O → AcOH + OH*", "doubts": ["Some of these results are doubtful; see the notes after them."], "reaction_energy_with_the_by_product_in_the_gas_eV": {"r²SCAN+rVV10": 0.68, "rev-vdW-DF2": 0.58, "optB88-vdW": 0.72, "spread": "0.14 eV (21%)"}, "vibrations": "calculated", "log10_rate_per_molecule_per_second": {"r²SCAN+rVV10": [-0.4, 0.9, 1.3], "rev-vdW-DF2": [-1.0, -0.6, -0.3], "optB88-vdW": [-1.1, -0.4, -0.1], "spread": [0.7, 1.5, 1.6]}, "notes_on_the_results": {"doubts": ["This is of H₂O's binding. The face has rearranged under the bound molecule, in that 2 of its Cu–O bonds parted. The binding includes that, and no barrier to it was searched for."]}}}, "AlN": {"no_layer": "No layer was built, since by r²SCAN+rVV10 the whole molecule leaves within a second even at 100 °C, and no reaction that was found would leave a lasting product within an hour at 1 kPa and up to 400 °C."}}, "precursor_on_a_full_layer": {"Cu(111)": {"cell": "1.48 nm², with 178 atoms in the slab and its layer, 2×2 k-points and a cutoff of 540 eV", "doubts": ["Some of these results are doubtful; see the notes after them."], "whole_molecule": {"held_by": "bonding of its Hf to an inhibitor's O", "shortest_distances_Å": {"its Hf to an inhibitor's O": 2.02}, "height_of_its_Hf_above_the_undisturbed_layer's_highest_heavy_atom_Å": 2.2, "bader_charge_of_the_bound_molecule_e": -0.16, "binding_energy_eV": {"r²SCAN+rVV10": -1.05, "rev-vdW-DF2": -0.76, "optB88-vdW": -0.94, "spread": "0.29 eV (28%)"}, "vibrations": "estimated", "desorption": {"log10_prefactor_per_second_at_250_C": 16.8, "log10_rate_constant_per_second": {"r²SCAN+rVV10": [5.0, 7.3, 8.8], "rev-vdW-DF2": [8.5, 10.1, 11.2], "optB88-vdW": [6.3, 8.4, 9.7], "spread": [3.5, 2.8, 2.4]}}}, "other_reactions": [{"equation": "[C₂H₃O₂]* + HfCl₄ → Cl* + [C₂H₃O₂]HfCl₃*, where the inhibitor's group is in square brackets", "r²SCAN+rVV10": {"reaction_energy_eV": -1.38}, "notes_on_the_results": {"doubts": ["At 250 °C its product mostly falls back."]}}], "notes_on_the_results": {"doubts": ["The search moved inhibitors by up to 2.6 Å across the face, and the energies include that. No barrier to those moves was calculated, so the layer may block more than this shows."]}}}, "precursor_on_a_layer_with_one_molecule_missing": {"Cu(111)": {"cell": "1.48 nm², with 171 atoms in the slab and its layer, 2×2 k-points and a cutoff of 540 eV", "doubts": ["Some of these results are doubtful; see the notes after them."], "not_searched": ["The products of scission of its Hf–Cl bond didn't keep their bonds as DFT relaxed them."], "whole_molecule": {"held_by": "bonding of its Hf to an inhibitor's O and bonding of its Cl to the face's Cu", "shortest_distances_Å": {"its Cl to the face's Cu": 2.35, "its Hf to an inhibitor's O": 2.06}, "height_of_its_Hf_above_the_undisturbed_layer's_highest_heavy_atom_Å": 0.4, "bader_charge_of_the_bound_molecule_e": -0.04, "binding_energy_eV": {"r²SCAN+rVV10": -2.28, "rev-vdW-DF2": -1.82, "optB88-vdW": -2.08, "spread": "0.46 eV (20%)"}, "vibrations": "estimated", "desorption": {"log10_prefactor_per_second_at_250_C": 16.8, "log10_rate_constant_per_second": {"r²SCAN+rVV10": [-9.6, -4.6, -1.1], "rev-vdW-DF2": [-4.2, -0.1, 2.6], "optB88-vdW": [-7.2, -2.6, 0.5], "spread": [5.4, 4.5, 3.7]}}}, "notes_on_the_results": {"doubts": ["The search moved inhibitors by up to 2.5 Å across the face, and the energies include that. No barrier to those moves was calculated, so the layer may block more than this shows."]}}}, "comparison": {"about": "These are calculated steps on ideal slabs, and no forecast of whether or where a film grows, even where the methods agree. A rule that we built on such steps called 22 of 50 published cases of selective deposition rightly (44%), where always saying “no selectivity” gets 25. What follows comes from the same states as the rates above. The precursor's uptake is how often an empty site gains it for at least a second. Where the bound molecule stays that long, every collision is assumed to count, less any that a calculated saddle before that state turns back. Otherwise it's the collisions times the chance of its likeliest reaction that leaves its central atom there. It has a range where a product can fall back or carry that atom off, or where the whole molecule, if it ignored its neighbours, would fill most sites but leaves within a second, as the further step that uses that state up takes a second or no time. Where r²SCAN+rVV10 has a by-product leave within that second, its calculated exit is the further step, and gives no range. By our own criterion the inhibitor stays where a lone molecule takes the layer's form within 100 s at 100 Pa, and then can't return to the gas within a second. A form that loses an H to a metal, or an acidic one to a bare metallic nitride's N or a metal's adsorbed O (whose hop to the metal is assumed), stays instead unless it's over 0.2 eV uphill in free energy, with that H adsorbed or gone as H₂ at 0.1 Pa, and always where we lack the H's energy. The layer is then taken to be complete, unless heat removes one of its molecules, or takes one over the top of a scission on a metal (other than a β hydrogen's), within a second, which may only thin it, and the precursor then has no rate. Nor has it where a form that wouldn't last crosses such a top, or loses one of two fragments other than H, sooner than it returns to the gas. Otherwise, where no form stays the surface is taken to be clean, though a few molecules may still break there, and where only another form does, whose layer wasn't calculated, the precursor has no rate. A layer is full by our own cut-off on what a further molecule gains, and a missing molecule's site is as it was before the inhibitor came. Further bonds, cross-links and reactions of a molecule's leftover ligands are left out, and only a few sorts of loss were searched. A form that has given off a by-product is assumed not to return, though on a hydroxylated oxide it might, by taking a neighbouring OH's proton.", "the_inhibitor's_fate": {"Cu(111)": {"note": "These leave out a possible way of decomposing, which wasn't searched.", "r²SCAN+rVV10": ["stays", "stays", "stays"], "rev-vdW-DF2": ["stays", "stays", "stays but may not fill its layer"], "optB88-vdW": ["stays", "stays", "stays"]}, "AlN": {"r²SCAN+rVV10": ["reacts too slowly to stay", "reacts too slowly to stay", "reacts too slowly to stay"], "rev-vdW-DF2": ["reacts too slowly to stay", "reacts too slowly to stay", "reacts too slowly to stay"], "optB88-vdW": ["reacts too slowly to stay", "reacts too slowly to stay", "reacts too slowly to stay"], "HSE06-D3(BJ)": ["reacts too slowly to stay", "reacts too slowly to stay", "reacts too slowly to stay"], "ωB97M-V": ["reacts too slowly to stay", "reacts too slowly to stay", "reacts too slowly to stay"]}}, "log10_of_the_precursor's_uptake_on_Cu(111)_over_that_on_AlN": {"without the inhibitor": {"r²SCAN+rVV10": ["-3.0 to 0.0", "-5.5 to 0.0", "-7.0 to 0.2"], "rev-vdW-DF2": ["-8.0 to 0.8", "-8.6 to 1.6", "-8.9 to 2.1"], "optB88-vdW": ["-8.0 to 0.0", "-9.3 to 0.3", "-9.6 to 0.9"], "spread": [5.0, 2.6]}}, "at_250_C": {"the inhibitor": "By r²SCAN+rVV10, on Cu(111) the inhibitor stays, and on AlN it reacts too slowly to stay. On Cu(111) the layer's form lasts only if the H that it loses is carried off. On Cu(111) H₂O removes a better-held molecule of the layer in about 10^-1 s (C₂H₃O₂* + H₂O → AcOH + OH*, +0.7 eV). What that leaves can differ from the calculated gap. On Cu(111) the layer may decompose far sooner than calculated, by a scission that wasn't searched.", "without the inhibitor": "By r²SCAN+rVV10, on Cu(111) the precursor is taken up by reacting (HfCl₄ → HfCl₃* + Cl*), at about 10^-1 s⁻¹, or at about 10^4 s⁻¹ if that product, which can fall back, is used up at once. On AlN the precursor is taken up by reacting (N–H* + HfCl₄ → N–HfCl₃* + HCl), at about 10^4 s⁻¹. Its calculated uptake is left undecided between the two by all 3 methods."}}}